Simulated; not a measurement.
{"formula": "Sr2YbNbO6", "space_group": "P2_1/c", "property": "magnetic ground state among collinear orders", "method": {"name": "r²SCAN", "program": "dft", "known_error": "On compounds of Ce, Yb and the actinides in our tests, it told rightly whether a magnet has a net moment or is an antiferromagnet in 29 of 41, and gave moments to 30 of 43 that have no magnetic order."}, "notes": ["The moments are spins alone, and a site's is that within a sphere whose radius is about 0.4 of its atom's shortest bond.", "The values with spin–orbit coupling rest on a further run, with no atom moved and the spins started along c. All the others leave it out.", "r²SCAN binds trivalent Yb too weakly, by about 0.6 eV for each Yb atom beyond its usual error, and divalent YbCl₂ by 0.4, in our tests against measurement. It also puts Yb's filled 4f levels too high, which narrows the gap of a compound of divalent Yb or closes it.", "Beside the open 4f shell of trivalent Ce, Eu or Yb, the gap in r²SCAN usually opens at the 4f levels, and was 4 to 8 times too narrow in our tests on five oxides.", "With spin–orbit coupling a gap in r²SCAN is usually too narrow, so it needn't be nearer the real one than the gap without."], "caution": "Some of these results are doubtful; see the notes after them.", "values": {"magnetic_order": "antiferromagnetic", "kind_of_order_is_decided_in_this_method": true, "net_moment_μB_per_formula_unit": 0.0, "site_moments_μB": {"Yb": [0.94, -0.94]}, "with_spin_orbit": {"sizes_of_spin_moments_μB": {"Yb": 0.86}}, "without_it_on_the_same_k_points": {"sizes_of_spin_moments_μB": {"Yb": 0.94}}, "list_of_orders": [{"order": "spins opposed in none of the Yb–Yb pairs at 5.77 Å, half at 5.79 Å, half at 5.82 Å and all at 5.85 Å", "energy_meV_per_magnetic_atom": -1.2}, {"order": "spins opposed in all of the Yb–Yb pairs at 5.77 Å, none at 5.79 Å, all at 5.82 Å and none at 5.85 Å", "energy_meV_per_magnetic_atom": -0.8}, {"order": "the ground state's order (spins opposed in all of the Yb–Yb pairs at 5.77 Å, all at 5.79 Å, none at 5.82 Å and none at 5.85 Å)", "energy_meV_per_magnetic_atom": -0.8}, {"order": "spins opposed in all of the Yb–Yb pairs at 5.77 Å, half at 5.79 Å, half at 5.82 Å and none at 5.85 Å", "energy_meV_per_magnetic_atom": -0.6}, {"order": "parallel spins", "energy_meV_per_magnetic_atom": 0}]}, "structure": {"cell": {"a": 5.787, "b": 5.833, "c": 10.012, "beta": 125.1}, "sites": [["Sr", "4e", 0.2572, 0.0334, 0.7498], ["Yb", "2a", 0, 0, 0], ["Nb", "2d", 0.5, 0, 0.5], ["O", "4e", 0.1865, 0.0221, 0.2631], ["O", "4e", 0.2659, 0.7023, 0.0385], ["O", "4e", 0.3433, 0.226, 0.0429]], "relaxed_in": "r²SCAN", "starting_structure": "a measured one from the Crystallography Open Database"}, "ground_state": {"method": "r²SCAN", "program": "dft", "energy_above_hull_meV_per_atom": 0}, "notes_on_the_results": {"notes": ["By their coarse meshes of k-points, the list's energies can be several meV off.", "Spins are opposed in all of the Yb–Yb pairs at 5.79 Å and in none at 5.81 Å. The spins form alternating (1 0 −2) layers, 4.7 Å apart.", "This is the lowest state found from nine collinear starts. The list's distances and energies, per Yb, are from rougher runs with fewer k-points, on the structure relaxed from parallel spins. With the two compared states relaxed and with the full k-points, this state lies 7.1 meV per Yb below parallel spins. The order that is lowest in the list ends 7.2 meV per Yb above this one. The list leaves out further states, from −0.5 up.", "The ground state's band edges weren't searched for again with spin–orbit coupling, so its gap with that may be too wide."]}}